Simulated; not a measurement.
{"property": "binding of a point defect to a dislocation", "host": "SiC", "host_structure": "zinc-blende", "dislocation": "90° Shockley partial", "burgers_vector": "1/6⟨112⟩, 1.78 Å long", "line": "⟨110⟩", "glide_plane": "{111}", "core": "Si core", "form": "glide set, with the double-period reconstruction", "defect": "interstitial Li", "series": ["Interstitials at the 90° Shockley partial (Si core; double period) in 3C-SiC, by defect", "Interstitial Li at the dislocations of 3C-SiC, by dislocation"], "definition": "The defect's energy in the perfect crystal less that at its best place found at the core, each over the same cell without it, so that a positive value means attraction. The defect is defined by the atoms added and removed, and may take any shape. The main value has the Fermi level at the middle of each method's own gap, and on each side the charge that HSE06 makes stable there, among those found. The cores' own bands keep their filling.", "cell": "A periodic cell of 576 atoms, 12.3 Å long along the line, has two straight dislocations of opposite sign, joined by a ribbon of intrinsic stacking fault. Each lies 15 Å from the nearest other, and the cell was strained to cancel its mean stress, except along the line. The two cores are chemically unlike. One dislocation takes the defect.", "method": "Plane-wave PAW DFT in our DFT code, at 0 K, with no vibrations or spin–orbit coupling. Every run has a cutoff of 330 eV (the middle of its fade, and below the program's default for many elements) and Gaussian smearing of 0.01 eV. r²SCAN relaxed the structures, at its own lattice. The values in HSE06 and a dielectric-dependent r²SCAN hybrid (15.3% exact exchange, which is 1/ε∞ in r²SCAN) are single points on those. Each supercell's energy follows our DFT code's search for lower electronic states, magnetic ones included. The reference is a perfect supercell of 576 atoms with the same length along the line. Forces are under 0.02 eV/Å, at the k-point (¼, ¼, ¼). Charged cells have Kumagai and Oba's correction, with r²SCAN's static permittivity (a mean of 9.8), and the two cells are aligned by the potential at the atoms farthest from the cores. A charge counts only where our own test finds its carriers bound to the defect, and not spread through the cell or along a core. A carrier that only a hybrid's own relaxation would trap is missed.", "search": "At the core the learned potential PET-MAD made 96 relaxations, from unlike hollows and other places and from random leaps. At each charge of the main search another learned potential relaxed 76 starts. In 176 more in all, the interstitial had changed places with a near atom. DFT relaxed 16 structures: the lowest of those, and at other charges its own lowest and some with a bond opened. The perfect crystal was searched likewise, with 2 in DFT.", "known_errors": "This kind of calculation missed its small check against measurements. In Si, r²SCAN binds neutral O 44% and neutral B 90% more strongly than measured, and neutral Au 53% more weakly, though measurements average over sites. A weaker check of sites, mostly against images of nitride alloys, passed with 9 of 10: in eight cases in GaN, AlN and diamond (four from one experiment) r²SCAN puts the solute on the observed side of the core, as its size alone would, and in GaN it picks the dislocation that gathers more Al, but not the one that gathers more Mg. Binding energies in other hosts, and the charge levels, are unchecked. In 15 repeats, a cell with 1.8 times the atoms changed r²SCAN's binding by 0.025 eV (3%) on average, and by up to 0.08 eV (20%) for a charged dopant in GaAs. In 5, a longer line changed it by 0.016 eV (1%) on average. In 29 random cases, two searches from different seeds, one twice as wide and neither with exchanges of atoms, gave main values within 0.05 eV in 25. For a vacancy and an interstitial in SiC they differed by 0.6 and 0.7 eV (19 and 66%). In 6 cases the energy at some charge differed by over 0.1 eV, so the other charges and the levels are less sure. On 67 bindings in 14 semiconductors, r²SCAN in VASP differed by 0.024 eV (2%) on average, and at most by 0.18 eV (43%), for Cu in InP. That leaves out five in which VASP ended in another spin state, and those in which it gave no value. In 58 tests of r²SCAN, PBEsol and RPBE on small cells, these settings gave forces within 0.5% of those at 600 eV with the default cores.", "charge": {"at_the_core": 1, "in_the_perfect_crystal": 1}, "binding_energy_eV": {"r²SCAN": 0.51, "HSE06": 0.48, "dielectric-dependent r²SCAN hybrid": 0.49}, "agreement": "All find attraction. They span 0.03 eV, or 6% of their mean size.", "by_charge": {"+3": {"r²SCAN at the core": "4 C + 5 Si at 1.87–2.31 Å, 0.0 μB, but not stable while the clean core is neutral, so the core itself may hold these carriers", "r²SCAN in the perfect crystal": "not calculated"}, "+2": {"r²SCAN at the core": "4 C + 5 Si at 2.01–2.48 Å, 1.0 μB, but not stable while the clean core is neutral, so the core itself may hold these carriers", "r²SCAN in the perfect crystal": "not calculated"}, "+1": {"r²SCAN at the core": "4 C + 5 Si at 2.02–2.48 Å, 0.0 μB", "r²SCAN in the perfect crystal": "4 C + 6 Si at 1.89–2.27 Å, 0.0 μB", "binding_eV": {"r²SCAN": 0.51, "HSE06": 0.48}}, "0": {"r²SCAN at the core": "leaves electrons in a band", "r²SCAN in the perfect crystal": "leaves electrons in a band"}, "−1": {"r²SCAN at the core": "leaves electrons in a band", "r²SCAN in the perfect crystal": "not calculated"}}, "charge_levels": {"about": "Transitions between the charges that count, in eV above the perfect crystal's valence edge, so with no shallow, hydrogen-like ones. HSE06 has only the charges that r²SCAN makes stable in or near its gap, at the core or in the crystal. The core's are given only within the window in which the clean core stays neutral, as judged by the clean array's bands and by opening a bond to trap two carriers.", "r²SCAN": {"crystal's_gap": 1.72, "in_the_perfect_crystal": "none found", "window": [0.52, 1.72], "at_the_core": "none found", "binding_eV_with_the_Fermi_level_at_the_window's_ends": [0.51, 0.51]}, "HSE06": {"crystal's_gap": 2.23, "in_the_perfect_crystal": "none found", "window": [0.64, 2.23], "at_the_core": "none found", "binding_eV_with_the_Fermi_level_at_the_window's_ends": [0.48, 0.48]}}, "by_place": {"about": "r²SCAN's binding at each unlike place that it relaxed, with the charge +1 there and in the perfect crystal.", "columns": ["x from the core's middle (Å)", "y", "the clean site's volume (% over the crystal's)", "nearest atoms", "binding (eV)"], "rows": [[0.9, -0.5, 5.1, "4 C + 5 Si at 2.02–2.48 Å", 0.51], [-1.5, -0.5, 7.1, "4 C + 4 Si at 2.04–2.32 Å", 0.34], [-1.2, -3.1, 7.0, "4 C + 6 Si at 1.92–2.35 Å", 0.31], [-2.0, 1.8, -0.2, "4 C + 5 Si at 1.91–2.38 Å", 0.01]]}, "structures_in_r²SCAN": {"about": "Of the main states. Atoms are given in Å from the guest, with z along the line, and at the core y normal to {111}. The crystal's nearest neighbours are 1.89 Å apart. An interstitial's clean site is the six nearest atoms of the clean cell. A Löwdin charge depends on its basis, and suits only a comparison of the two places.", "clean_core": {"period_ang": 6.16, "in_6.16_ang_of_line": {"rings_of_3_4_5_or_7_atoms": {"5": 4, "7": 8}, "atoms_without_their_four_usual_neighbours": {"Si bonded to 3 C and 1 Si": 4}}, "shortest_and_longest_bonds_ang": {"Si–C": [1.84, 2.04], "Si–Si": [2.34, 2.34]}, "least_and_greatest_bond_angle_deg": [94, 134]}, "at_the_core": {"ang_from_the_core's_middle": 1.0, "side": "away from the extra half-plane (stretched)", "clean_site's_Voronoi_volume_percent_over_the_crystal's": 5.1, "electron's_potential_energy_at_the_clean_site_over_the_far_atoms'_eV": -0.17, "nearest_atoms": "4 C + 5 Si at 2.02–2.48 Å", "host_atoms_that_moved_over_0.3_bonds": 0, "Lowdin_charge_e": 0.78, "moment_added_to_the_cell_muB": 0.0, "charge_correction_eV": 0.09, "atoms": ["Li 0.00 0.00 0.00", "C -0.22 -1.99 -0.26", "C 1.96 0.47 -0.19", "C -0.54 0.48 -1.96", "C -1.79 0.46 1.04", "Si -1.63 1.34 -0.70", "Si 1.77 -1.47 -0.24", "Si -1.35 -1.45 1.25", "Si 1.35 1.28 1.46", "Si 1.26 1.12 -1.82", "Si -1.05 -1.38 -1.88", "Si -0.81 1.25 2.43", "C -1.20 3.09 -0.35", "C -0.22 -2.00 2.73"]}, "in_the_perfect_crystal": {"nearest_atoms": "4 C + 6 Si at 1.89–2.27 Å", "host_atoms_that_moved_over_0.3_bonds": 0, "Lowdin_charge_e": 0.78, "moment_added_to_the_cell_muB": 0.0, "charge_correction_eV": 0.1, "atoms": ["Li 0.00 0.00 0.00", "C -0.89 0.63 1.54", "C -0.89 0.63 -1.54", "C 0.00 -1.89 0.00", "C 1.78 0.63 0.00", "Si 0.92 1.31 1.60", "Si -0.93 -1.31 -1.60", "Si -0.93 -1.31 1.60", "Si 0.92 1.31 -1.60", "Si 1.85 -1.31 0.00", "Si -1.85 1.31 0.00"]}}, "run_times": ["r²SCAN relaxation of the host alone in the dipole's cell, with a search for lower electronic states, in our DFT code (576 atoms): 19 s on one H100.", "a search of a defect's sites and shapes, with the learned potential PET-MAD, 2 runs (576 atoms): 338 to 860 s each on 16 vCPUs (AMD EPYC).", "r²SCAN relaxation of the defect in the dipole's cell, with a search for lower electronic states, in our DFT code, 16 runs (577 atoms): 21 to 76 s each on one H100.", "relaxations with a learned potential, and not DFT, 13 runs (577 atoms): 7 to 24 s each on one shared H100.", "r²SCAN relaxation of the host after the guest has left, in the dipole's cell, with a search for lower electronic states, in our DFT code (576 atoms): 20 s on one H100.", "HSE06 single point of the defect in the dipole's cell, with a search for lower electronic states, in our DFT code, 4 runs (577 atoms): 30 to 35 s each on one H100.", "HSE06 single point of the host alone in the dipole's cell, with a search for lower electronic states, in our DFT code (576 atoms): 29 s on one H100.", "r²SCAN relaxation of carriers that the clean core traps, in the dipole's cell, with a search for lower electronic states, in our DFT code, 2 runs (576 atoms): 20 to 21 s each on one H100.", "HSE06 single point of carriers that the clean core traps, in the dipole's cell, with a search for lower electronic states, in our DFT code (576 atoms): 29 s on one H100.", "dielectric-dependent r²SCAN hybrid single point of the defect in the dipole's cell, with a search for lower electronic states, in our DFT code (577 atoms): 43 s on one H100.", "dielectric-dependent r²SCAN hybrid single point of the host alone in the dipole's cell, with a search for lower electronic states, in our DFT code (576 atoms): 43 s on one H100.", "r²SCAN relaxation of the host alone in the perfect supercell, with a search for lower electronic states, in our DFT code (576 atoms): 245 s on 16 vCPUs (AMD EPYC).", "r²SCAN relaxation of the defect in the perfect supercell, with a search for lower electronic states, in our DFT code, 2 runs (577 atoms): 19 to 36 s each on one H100.", "HSE06 single point of the defect in the perfect supercell, with a search for lower electronic states, in our DFT code (577 atoms): 34 s on one H100.", "HSE06 single point of the host alone in the perfect supercell, with a search for lower electronic states, in our DFT code (576 atoms): 29 s on one H200.", "dielectric-dependent r²SCAN hybrid single point of the defect in the perfect supercell, with a search for lower electronic states, in our DFT code (577 atoms): 42 s on one H100.", "dielectric-dependent r²SCAN hybrid single point of the host alone in the perfect supercell, with a search for lower electronic states, in our DFT code (576 atoms): 36 s on one H200."]}